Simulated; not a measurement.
{"formula": "Sc2Fe5SnB2", "space_group": "P4/mbm", "property": "altermagnetism and spin splitting", "method": {"name": "r²SCAN", "program": "dft", "known_error": "Its classing of a given order agreed with a second analysis for all 137 antiferromagnets in our tests, so it is as sure as the calculated order and structure."}, "notes": ["The values leave out spin–orbit coupling.", "The remaining notes are on the crystal's structure and ground state.", "r²SCAN puts the magnetic metals Cr, Fe and Co too low in energy beside many of their compounds, so one that has been made can seem unstable, most of all where that element is among its competing phases.", "r²SCAN can give a metal moments that are too large, or that the real one lacks, and can choose the wrong order."], "caution": "The crystal's structure or ground state is in some doubt; see the notes after the results.", "values": {"is_altermagnet": false, "largest_spin_moment_within_a_sphere_μB": 2.27, "best_other_order_less_best_altermagnet_meV_per_magnetic_atom": -54}, "structure": {"cell": {"a": 8.899, "c": 3.252}, "sites": [["Sc", "4g", 0.1784, 0.6784, 0], ["Fe", "2c", 0, 0.5, 0.5], ["Fe", "8j", 0.0713, 0.2356, 0.5], ["Sn", "2a", 0, 0, 0], ["B", "4g", 0.3851, 0.8851, 0]], "relaxed_in": "r²SCAN", "starting_structure": "a calculated one from the Alexandria database"}, "ground_state": {"method": "r²SCAN", "program": "dft", "energy_above_hull_meV_per_atom": 226, "magnetic_order": "antiferromagnetic", "kind_of_order_is_decided_in_this_method": false}, "notes_on_the_results": {"notes": ["In the calculated order, spins are parallel out to 3.10 Å, and opposed in all of the Fe1–Fe1 pairs at 3.25 Å and in all of the Fe2–Fe2 pairs at 3.25 Å. An element's sites are numbered as they come in the structure. The real crystal's pattern can be another.", "It isn't an altermagnet, since a translation takes one spin's atoms to the other's, which makes the two spins' bands the same at every k-point. Of the orders that were searched, the best altermagnet lies 54 meV per Fe higher. That compares the best order of each sort on the structure and k-points of the search's rougher runs, and so leaves out what each gains by relaxing.", "The remaining notes are on the crystal's structure and ground state.", "The magnetic order is undecided, since the lowest states are too close to rank with confidence."]}}